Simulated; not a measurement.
{"formula": "NaAuS", "space_group": "Ccce", "property": "Mössbauer parameters", "of": {"nucleus": "197Au"}, "method": {"name": "r²SCAN", "program": "dft", "known_error": "Those of linear gold(I) were 11 to 38% too small, and those of square-planar gold(III) up to 1.9 mm/s off, most of all where the measured one is near zero."}, "notes": ["Spin–orbit coupling is left out, which can move the gradients at and beside Au. In our tests it moved some heavy elements' by next to nothing, and Bi's in Bi₂Se₃ by over half.", "The line was fitted to shifts from −1.47 to +2.45 mm/s, so one outside that range may be further off.", "The remaining notes are on the crystal's structure and ground state.", "The gap in r²SCAN is typically 20 to 30% too narrow, by our tests."], "structure": {"origin_choice": 2, "cell": {"a": 14.696, "b": 21.18, "c": 7.095}, "sites": [["Na", "8e", 0.247, 0.25, 0.25], ["Na", "8f", 0, 0.1369, 0.25], ["Na", "16i", 0.188, 0.065, 0.0859], ["Au", "8d", 0, 0, 0], ["Au", "8g", 0, 0.25, 0.5291], ["Au", "16i", 0.1223, 0.1268, 0.7199], ["S", "16i", 0.1293, 0.0607, 0.4609], ["S", "16i", 0.1295, 0.1878, 0.9912]], "relaxed_in": "r²SCAN", "starting_structure": "a calculated one from the Materials Project"}, "values": {"sites": {"Au1": {"isomer_shift_mm_per_s": null, "quadrupole_splitting_mm_per_s": -5.79, "Vzz_1e21_V_per_m2": -54.3, "asymmetry": 0.17, "Vzz_axis": "towards a neighbouring S"}, "Au2": {"isomer_shift_mm_per_s": null, "quadrupole_splitting_mm_per_s": -5.45, "Vzz_1e21_V_per_m2": -51.4, "asymmetry": 0.01, "Vzz_axis": "towards a neighbouring S"}, "Au3": {"isomer_shift_mm_per_s": null, "quadrupole_splitting_mm_per_s": -5.69, "Vzz_1e21_V_per_m2": -53.5, "asymmetry": 0.08, "Vzz_axis": "towards a neighbouring S"}}}, "ground_state": {"method": "r²SCAN", "program": "dft", "energy_above_hull_meV_per_atom": 0, "magnetic_order": "none"}, "notes_on_the_results": {"notes": ["The parameters are for atoms at rest. Velocities are for the γ ray of 77.3 keV. The splitting has the sign of eQVzz, for the ground level's tabulated quadrupole moment Q of +547 mb (Stone, IAEA, INDC(NDS)-0833, 2021). A site's number counts its element's sites in the structure's order.", "At Au1 the isomer shift comes out as +2.91 mm/s.", "At Au2 the isomer shift comes out as +2.64 mm/s.", "At Au3 the isomer shift comes out as +2.93 mm/s.", "By Löwdin's projections in the DFT code, Au1's d orbitals hold 9.70 electrons, and dxy + dx²−y² − (dxz + dyz)/2 − dz² is +0.25, with z along the axis of Vzz; Au2's d orbitals hold 9.69 electrons, and dxy + dx²−y² − (dxz + dyz)/2 − dz² is +0.24, with z along the axis of Vzz; Au3's d orbitals hold 9.69 electrons, and dxy + dx²−y² − (dxz + dyz)/2 − dz² is +0.25, with z along the axis of Vzz. These counts move charge from anions to cations, so they compare only between sites with like neighbours, and to about 0.03 electron. A positive imbalance makes Vzz more positive, but uneven p orbitals, which aren't counted, often outweigh it.", "The isomer shift is against a source in Pt, from the density at the nucleus by a straight line that is fitted to the measured shifts of 12 sites. It misses those by nearly a fifth of their range, so the shift isn't given as a value."]}, "run_times": {"this_property": ["r²SCAN single point with electric field gradients (48 atoms, 40 k-points): 1.9 min on 4 vCPUs (Intel Xeon).", "r²SCAN single point (48 atoms, 40 k-points): 88 s on 16 vCPUs (Intel Xeon).", "Together these used 31 vCPU-minutes."]}}